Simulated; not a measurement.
{"step": "Mo(NH2)F4* → Mo(HF)(NH)F3*", "face": "β-Mo₂N(001)", "about": "Part of a network of reactions for the thermal atomic layer deposition of Mo2N on itself. The slab was cut from the crystal at rev-vdW-DF2's lattice (a = 4.244, c = 7.987 Å), and is 10.3 Å thick, with its lowest 67% of atoms held and Mo and N outermost. In rev-vdW-DF2 it had the lowest surface energy of 12 endings with the film's own formula, of 8 low-index faces that aren't polar, each in its smallest cell. In rev-vdW-DF2's tests of this slab with Cl, CO and an adatom, a finer k-mesh than the energies' moved an energy of adsorption by up to 0.03 eV (1.3%), a wider cell (where the site was the same) by 0.01 eV (0.4%), and more held layers by 0.01 eV (0.6%), where the percentages are of those energies' mean size. In rev-vdW-DF2 3.5% of the bulk crystal's phonon modes are imaginary, down to 125i cm⁻¹, so it may distort, though this slab didn't. By that functional's static energies this ending would take up more N wherever the film is stable, so a lone fragment here binds to a face that would probably be partly covered. Vibrations are taken on a rigid slab, so by the reduced mass the stretch of a bond to one of its N, other than H's, can be a quarter or more too low. The film is taken to be this form of the crystal, though it may grow in another, or be amorphous.", "method": "Plane-wave PAW DFT in our DFT code. rev-vdW-DF2 made the structures and vibrations, from starts that learned potentials proposed, and r²SCAN+rVV10, optB88-vdW and RPBE are single points on those structures. optB88-vdW is close kin to rev-vdW-DF2, so their agreement shows little, and RPBE has no dispersion, so it binds large fragments too weakly. A star marks what is adsorbed. Each fragment is alone in its cell on a clean face, where a film that grows is crowded and rough. Energies are electronic, with no zero-point energy unless they say so. The slab is Mo72N36, with its lowest 72 atoms held, in a cell of 1.08 nm² by 27.5 Å, with a dipole correction. Its k-mesh is 2×2 shifted for structures and 3×3 shifted for energies, which are extrapolated from a Gaussian smearing of 0.2 eV. Each energy had a search for lower electronic states. rev-vdW-DF2's also tested for a magnet, and the other methods have spin only where it found one. Wavenumbers are with the slab held still, so by the reduced mass the stretch of a bond to one of its atoms is too low, by up to about half where that atom is much the lighter. Reactants and products are each at their lowest found, and apart, from runs that aren't among those timed here. Atoms count as bonded within 1.22 times the sum of their covalent radii plus 0.1 Å, and hollows of different stacking aren't told apart.", "search": "The learned potential PET-MAD began 18 scans and 40 guesses with the bonds half made, and refined the lowest, which it also tried at 24 other places. Another learned potential climbed from 32 copies of the lowest tops. DFT tried 1 of the lowest paths, and a lower one may exist. Moves between sites and conformers are taken to be faster than the step. One calculator jumped between all these structures, which is the likely cause of any warning on its trajectory's energy.", "known_errors": ["Against 15 barriers of small molecules on Ru, Rh, Ir and NiAl, derived from measurements (three are those of functionals that match molecular beams, one of them RPBE), the mean absolute error was 0.41 eV (46% of the mean size) in rev-vdW-DF2, 0.50 (55%) in r²SCAN+rVV10, 0.35 (39%) in optB88-vdW and 0.16 (18%) in RPBE. On average rev-vdW-DF2 put the 7 from the gas 0.56 eV (77%) too low, the 5 splittings on the surface 0.29 eV (31%) too low and the 3 recombinations 0.28 eV (22%) too high. In rev-vdW-DF2, 29 differences between them of over 0.2 eV (0.87 on average) were 58% off, and 86% had the right sign. So rev-vdW-DF2 missed our pass mark (0.2 eV and 25%, with differences under 50% off and 85% right in sign). RPBE met it. Trends between faces are barely tested. No measured case had a halogen, a precursor or a large ligand, or was on Mo or a silicide.", "In all 26 whole reactions that were checked against tabulated enthalpies (of metal halides, carbonyls and RuO₄), all four methods put the way from the gaseous precursor to the film too far uphill, by a mean 1.6 to 1.9 eV a molecule (47% to 57% of the mean size). Their spread doesn't show this error, and how it's shared among the steps is unknown.", "A random 162 steps were searched again on PET-MAD alone, about three times as hard and from another seed. In rev-vdW-DF2 its top was over 0.1 eV lower (about 14% of a typical barrier) in 24, and that much higher in 11. Only 10 of the lower ones were converged saddles that lead to the products, and those were at most 0.5 eV lower.", "As a test of the program alone, VASP made r²SCAN+rVV10 single points on the same structures for 1099 steps of smaller fragments without spin. Its barriers differed from our DFT code's by a mean 0.004 eV (0.6% of their mean size), and by at most 0.03."], "outcome": "The top is a saddle that was converged on DFT's forces, with a negative curvature along its mode. DFT relaxations from its two sides gave the structures before and after it. Those could stop at 0.05 eV/Å, so either may be a shelf and no true minimum.", "top_above_the_reactants_eV": {"rev-vdW-DF2": 1.48, "r²SCAN+rVV10": 1.68, "optB88-vdW": 1.55, "RPBE": 1.52, "range": "0.20 eV, 13% of their mean size (0.20 eV without RPBE)"}, "reaction_energy_eV": {"rev-vdW-DF2": 1.09, "r²SCAN+rVV10": 1.46, "optB88-vdW": 1.14, "RPBE": 1.08, "range": "0.38 eV, 32% of their mean size (0.37 eV without RPBE)", "signs": "agree"}, "rates": {"about": "By transition-state theory, at kT/h over the highest in free energy of the top and the two sides, with no tunnelling, diffusion or count of equivalent paths. Where two fragments meet, a constant is per site, and is to be multiplied by both coverages. The adsorbate's atoms vibrate harmonically on a rigid slab, with imaginary modes and those under 50 cm⁻¹ raised to that, which understates the entropy of what is loosely bound.", "°C": [200, 300, 400], "forward": {"rev-vdW-DF2_zero_point_change_to_the_top_eV": -0.17, "rev-vdW-DF2_prefactor_over_the_top_at_300_°C_per_s": "1.1e+13", "log10_rate_constant_per_s": {"rev-vdW-DF2": [-0.9, 1.6, 3.3], "r²SCAN+rVV10": [-3.0, -0.2, 1.8], "optB88-vdW": [-1.6, 1.0, 2.8], "RPBE": [-1.3, 1.2, 3.0], "range": [2.1, 1.8, 1.5], "range_without_RPBE": [2.1, 1.8, 1.5]}}, "backward": {"rev-vdW-DF2_zero_point_change_to_the_top_eV": -0.09, "rev-vdW-DF2_prefactor_over_the_top_at_300_°C_per_s": "1.3e+12", "log10_rate_constant_per_s": {"rev-vdW-DF2": [8.9, 9.5, 9.8], "r²SCAN+rVV10": [10.7, 10.9, 11.1], "optB88-vdW": [8.7, 9.3, 9.7], "RPBE": [8.4, 9.0, 9.5], "range": [2.3, 1.9, 1.6], "range_without_RPBE": [2.0, 1.6, 1.4]}}}, "in_rev-vdW-DF2": {"apart": {"Mo(NH2)F4*": "Mo to 4 Mo; F to 1 Mo (×3); N to 1 Mo", "Mo(HF)(NH)F3*": "Mo to 4 Mo; F to 1 Mo (×3); N to 1 Mo"}, "along_the_path": {"before": {"eV_against_the_top_on_the_structures_mesh": -1.46, "parting_N6–H7_Å": 1.03, "forming_F5–H7_Å": 2.95, "bonded": "Mo to 4 Mo; F to 1 Mo (×3); N to 1 Mo"}, "top": {"eV_against_the_top_on_the_structures_mesh": 0.0, "parting_N6–H7_Å": 1.38, "forming_F5–H7_Å": 1.12, "bonded": "Mo to 4 Mo; F to 1 Mo (×3); N to 1 Mo"}, "after": {"eV_against_the_top_on_the_structures_mesh": -0.34, "parting_N6–H7_Å": 3.23, "forming_F5–H7_Å": 0.95, "bonded": "Mo to 4 Mo; F to 1 Mo (×3); N to 1 Mo"}}, "at_the_top": {"bonds_to_the_slab_Å": {"Mo1–Mo(s)": [2.74, 2.77, 2.77, 2.87], "F2–Mo(s)": [2.12], "F3–Mo(s)": [2.08], "F4–Mo(s)": [2.1], "N6–Mo(s)": [2.08]}, "own_bonds_Å": {"Mo1–F2": 2.06, "Mo1–F3": 2.03, "Mo1–F4": 2.04, "Mo1–F5": 2.28, "Mo1–N6": 2.0, "Mo1–H7": 2.15, "F5–H7": 1.12, "N6–H8": 1.03}, "bader_charge_e": -1.42, "bader_charges_e": {"Mo1": 1.53, "F2": -0.68, "F3": -0.66, "F4": -0.67, "F5": -0.69, "N6": -1.21, "H7": 0.6, "H8": 0.36}, "work_function_eV": {"clean": 4.15, "with_it": 4.92}, "d_band_centre_of_the_bonded_atoms_when_clean_eV": -0.3, "moment_of_the_cell_μB": 0.35, "largest_move_of_a_slab_atom_Å": 0.12, "wavenumbers_cm-1": "740i 83 102 127 154 170 203 208 216 259 294 338 361 386 440 472 490 571 637 708 797 1229 1570 3285", "structure_Å": "Mo1 0.00 0.00 1.64; F2 1.48 1.42 1.86; F3 -1.37 1.48 1.86; F4 1.49 -1.37 1.89; F5 -0.70 -0.27 3.79; N6 -1.32 -1.48 1.85; H7 -1.33 -0.88 3.09; H8 -1.00 -2.41 2.17; Mo(s) -1.43 -1.46 -0.23; Mo(s) 1.55 1.50 -0.26; Mo(s) -1.38 1.46 -0.23; Mo(s) 1.49 -1.42 -0.21"}}, "doubts": ["Some of these results are doubtful; see the notes after them."], "notes_on_the_results": {"doubts": ["Mo(NH2)F4* has a moment in r²SCAN+rVV10 that differs from rev-vdW-DF2's by over 2 μB, so that energy may include the slab's own magnetism.", "The top has a moment in r²SCAN+rVV10 that differs from rev-vdW-DF2's by over 2 μB, so that energy may include the slab's own magnetism."]}, "run_times": ["a search for a fragment's poses with the learned potential PET-MAD (116 atoms): 956 s on 16 vCPUs (Intel Xeon).", "a search for a step's saddles with the learned potential PET-MAD (116 atoms): 1,112 s on 16 vCPUs (AMD EPYC).", "rev-vdW-DF2 search for a saddle and its ends in our DFT code, with the learned potential PET-MAD choosing the steps (116 atoms): 1,391 s on 16 vCPUs (AMD EPYC).", "rev-vdW-DF2 relaxation of a slab in our DFT code (108 atoms): 56 s on 16 vCPUs (AMD EPYC).", "rev-vdW-DF2 single point on a slab in our DFT code, with a search for lower electronic states, 2 runs (108 atoms): 31 to 1,487 s each on 16 vCPUs (AMD EPYC, Intel Xeon).", "r²SCAN+rVV10 single point on a slab in our DFT code, with a search for lower electronic states (108 atoms): 227 s on 16 vCPUs (AMD EPYC).", "optB88-vdW single point on a slab in our DFT code, with a search for lower electronic states (108 atoms): 95 s on 16 vCPUs (Intel Xeon).", "RPBE single point on a slab in our DFT code, with a search for lower electronic states (108 atoms): 122 s on 16 vCPUs (Intel Xeon).", "searches for saddles and their ends with a learned potential, and not DFT (116 atoms): 48 s on one shared H100.", "rev-vdW-DF2 single point on a slab in our DFT code, with a search for lower electronic states (116 atoms): 294 s on 32 vCPUs (AMD EPYC).", "r²SCAN+rVV10 single point on a slab in our DFT code, with a search for lower electronic states (116 atoms): 1,846 s on 32 vCPUs (AMD EPYC).", "optB88-vdW single point on a slab in our DFT code, with a search for lower electronic states (116 atoms): 463 s on 32 vCPUs (Intel Xeon).", "RPBE single point on a slab in our DFT code, with a search for lower electronic states (116 atoms): 283 s on 32 vCPUs (Intel Xeon).", "rev-vdW-DF2 force constants of an adsorbate by finite differences in our DFT code, 2 runs (116 atoms): 2,040 to 2,678 s each on 16 vCPUs (Intel Xeon)."]}